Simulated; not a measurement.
{"formula": "Pb(HF2)F3", "space_group": "C2/c", "property": "relaxed structure and formation energy", "method": {"name": "r²SCAN+rVV10", "program": "dft", "known_error": "On molecular and organic crystals with hydrogen in our tests, none with a Hubbard U, it put 14 formation energies 0.1 eV per atom below their measured enthalpies, and made volumes 5% too small, on average. Its competing phases and elements may have used any of our builds. Put on one zero, their energies agreed within 0.13 meV per atom in nine of ten, but about one magnetic run in fifty ended in another state."}, "notes": ["A learned potential took the relaxation's first steps, and DFT finished it. No distortion of lower symmetry was looked for, except any that an order of spins or orbitals brings, so the crystal may be unstable against one.", "The values with spin–orbit coupling rest on a further run, with no atom moved. All the others leave it out. In our tests on four compounds of Pb, formation energies lay 0.12 eV per atom below measured enthalpies on average without the coupling, and 0.03 below with it.", "The hull is built from a list of measured and predicted phases of these elements, in the same method. Most of those were relaxed by a learned potential and then loosely by DFT, which in a few left the potential's cell as it was.", "Without spin–orbit coupling, which lowers free atoms of Tl, Pb, Bi and Po, the cohesive energy is too high.", "A label such as F1 counts that element's sites, in the structure's order.", "The formation energy is relative to fcc Pb, H₂ molecules and F₂ molecules.", "Our list of phases has no other structure of this formula, so none was compared.", "The gap of a halide in r²SCAN+rVV10 is typically 25 to 35% too narrow, by our tests."], "structure": {"cell": {"a": 9.829, "b": 5.229, "c": 8.19, "beta": 124.72}, "sites": [["Pb", "4a", 0, 0, 0], ["H", "4e", 0, 0.3654, 0.25], ["F", "4e", 0, 0.8624, 0.25], ["F", "8f", 0.0631, 0.3518, 0.4176], ["F", "8f", 0.2337, 0.1038, 0.1751]], "relaxed_in": "r²SCAN+rVV10", "before_relaxation": {"source": "a calculated one from the Alexandria database", "space_group": "C2/c", "cell": {"a": 10.226, "b": 5.902, "c": 8.22, "beta": 121.73}, "sites": [["Pb", "4a", 0, 0, 0], ["H", "4e", 0, 0.3359, 0.25], ["F", "4e", 0, 0.8626, 0.25], ["F", "8f", 0.0479, 0.3255, 0.412], ["F", "8f", 0.2247, 0.0652, 0.1662]]}}, "values": {"formation_energy_eV_per_atom": -1.921, "energy_above_hull_meV_per_atom": 63, "cohesive_energy_eV_per_atom": 3.33, "band_gap_eV": 2.99, "gap_is_direct": false, "least_direct_gap_eV": 3.02, "density_g_per_cm3": 5.82, "volume_Å3_per_atom": 12.36, "magnetic_order": "none", "formation_energy_with_spin_orbit_eV_per_atom": -1.88, "band_gap_with_spin_orbit_eV": 3.02, "least_direct_gap_with_spin_orbit_eV": 3.04, "dimensions_of_bonding": 1, "is_polar": false, "nearest_neighbours_Å": {"H–F": 1.14, "Pb–F": 1.97}, "neighbours": {"Pb": "6 F (2 at 1.97 and 4 at 2.17 Å)", "H": "2 F at 1.14 Å (173° apart)", "F1": "2 Pb at 2.17 Å (141° apart)", "F2": "1 H at 1.14 Å and 1 Pb at 2.17 Å", "F3": "1 Pb at 1.97 Å"}, "lowest_mixture_of_other_formulas": [{"formula": "PbF4", "space_group": "I4_1/amd", "share_of_atoms": 0.714, "formation_energy_eV_per_atom": -2.106, "structure_is_from": "OQMD"}, {"formula": "HF", "space_group": "Cmc2_1", "share_of_atoms": 0.286, "formation_energy_eV_per_atom": -1.678, "structure_is_from": "our own calculations"}], "energy_above_that_mixture_meV_per_atom": 63}, "notes_on_the_results": {"notes": ["Through its 6 F, Pb shares corners with 2 Pb (Pb–F–Pb 141°).", "The strongest bonds, judged by their lengths, form chains, and the shortest contact between those is H–F at 2.60 Å. Between atoms other than H it is F–F at 2.69 Å.", "The PbF₄ in the mixture lies 33 meV per atom below a measured form, which is in space group I4/mmm (COD 1528583).", "No moments survive from a start with parallel spins.", "The band gap is indirect, from the zone-boundary point k = (1, 0, 0) to Γ. The least direct gap lies at Γ. Here k is in the reciprocal axes of the conventional cell."]}, "run_times": {"relaxation_and_ground_state": ["The learned potential PET-MAD, first guess at the structure, which DFT may not use (14 atoms): 19 s on 4 vCPUs (AMD EPYC).", "r²SCAN+rVV10 single point, 2 runs (14 atoms): 13 s (32 k-points) and 19 s (48 k-points, spin-polarised) on 4 vCPUs (Intel Xeon).", "r²SCAN+rVV10 relaxation, 2 runs (14 atoms): 11 s (240 k-points, 2 steps) and 14 s (48 k-points, 11 steps) on 16 vCPUs (Intel Xeon).", "r²SCAN+rVV10 single point with band energies (14 atoms, 60 k-points, bands at 113 k-points): 9 s on 16 vCPUs (Intel Xeon).", "r²SCAN+rVV10 single point with band energies (14 atoms, 60 k-points, bands at 10 k-points): 12 s on 4 vCPUs (Intel Xeon).", "r²SCAN+rVV10+SOC single point with band energies (14 atoms, 32 k-points, bands at 11 k-points): 9 s on 16 vCPUs (Intel Xeon).", "Together these used 16 vCPU-minutes."]}}